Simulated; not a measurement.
{"defect": "a dangling bond on Si, backed by three C", "passivant": "As in place of the Si", "place": "0.8 Å into the 4H-SiC from interface 1, the Si face, (0001), of 4H-SiC under SiO₂", "stack": "SiO₂ on the polar faces of 4H-SiC", "series": ["one dangling bond's passivants (at H183, a dangling bond on Si, backed by three C) in a stack of SiO₂ on the polar faces of 4H-SiC, by the passivant", "As in place of the Si on the dangling bonds in a stack of SiO₂ on the polar faces of 4H-SiC"], "model": "The clean cell has 282 atoms and is 11.1 × 11.1 Å in the plane. It repeats 15 Å of 4H-SiC and 11 Å of amorphous SiO₂, with no vacuum. In the plane the 4H-SiC has r²SCAN's lattice constant (a = 3.078 Å). The film is one small, fully bonded network of about 2.2 g/cm³, which stands in for the glass. Interface 1 has 11 Si–O bonds to the film, with one C adatom on three Si. Interface 2 has eight C–Si and three C–O bonds to the film. The cell is one of 48 networks that were annealed by switching bonds under a model of springs, with eight H atoms on chosen sorts of site. The learned potential PET-MAD relaxed the lowest, and r²SCAN chose among eight for a low energy, a clean gap, a small field in the channel and a usual density. The cell was aged until 47 anneals and pushes with PET-MAD proposed nothing that r²SCAN put 0.01 eV lower. r²SCAN then relaxed its atoms and its period. A real interface has many local structures, and this is only one.", "method": "Plane-wave PAW DFT in our DFT code, with waves that fade out about a cutoff of 510 eV and end at 561, the one k-point (¼, ¼, ¼) and 0.01 eV of Gaussian smearing. The meta-GGA r²SCAN and the screened hybrid HSE06 each relaxed all the atoms, at a fixed lattice. The learned potential PET-MAD, which knows no charge, relaxed 12 starts of the bare defect and 17 with the passivant, and proposed their forms. Rough neutral single points, and then the relaxed states' orbitals, suggested which charges could be stable with the Fermi level between about -1.6 and 4.7 eV on HSE06's scale below. No charge past ±4 was tried, nor past ±2 in a cell that differs from the clean one only by an O atom or an added H. r²SCAN relaxed the likeliest forms, and any that were built by rule, with the charge +1, 0 or −1 when bare and +2, +1, 0 or −2 with the passivant. HSE06 relaxed the lowest of them, and further starts. Each charge's lowest state was then solved again with a free spin and a search for lower electronic states. A charge counts only if it stays at the defect, and its periodic images are removed by this study's own solution of Komsa and Pasquarello's model for layered dielectrics. The single points are only of the charges that HSE06 holds. So small a cell can't show a shallow level. A layer's band edges are calculated apart, in the same functional on a k-mesh, and lined up by the potential at its inner atoms. They are the bulk material's, and lack a thin layer's confinement, though a monolayer's are those of the lone sheet. A crystal's have r²SCAN's shift from spin–orbit coupling, which nothing else has, and a glass's lie in the tails of its bands. No energy has vibrations or temperature.", "known_errors": "Against 10 measured activation energies of H₂'s reaction with dangling bonds and of the H's loss, with zero-point terms, HSE06 was 0.35 eV off on average (16% of their size). That missed our marks, but beat predicting no change between like cases. The others' mean misses were: HISS 0.36 eV (17%), r²SCAN 0.39 eV (18%). At the Si and Ge of a channel, its barriers counted from H₂ in the gas were on average 0.33 eV too low (21%), and its energies to free an H atom 0.48 eV too high (18%). Some of the measured barriers count from H₂ dissolved in the oxide, which could move that first error by 0.1 eV (6%) either way. Those are all in Si, SiGe, SiC or SiO₂, and no other material's, passivant's or step's energy was checked. r²SCAN's anharmonic X–H stretches were on average 2.6% from 12 measured ones, some of them on free surfaces. That failed our check, as it did no better between like cases than predicting no change. Against 10 measured levels of dangling bonds at Si and SiC under SiO₂, HSE06 was 0.58 eV off on average (28% of the gap). That failed our check, as it did no better between like cases than predicting no change. On Si its +1/0 levels were on average 0.31 eV too low (28%), and its 0/−1 levels 0.13 eV too high (12%). On SiC those of a C adatom over a second-layer C, which may not be the measured centre, were 2.01 eV too high (62%). On the hollow site, which was tried afterwards, its +1/0 level was 0.43 eV too low (13%), and its 0/−1 level 0.92 eV too high (28%). Against 46 measured levels of main-group defects in bulk crystals, placed in the middle of such stacks' channels, HSE06 gave a value for 43, and was 0.13 eV off on average (7% of the gap). That missed our marks, but beat predicting no change between like cases. Against 24 measured levels of transition metals placed likewise, HSE06 was 0.18 eV off on average (13% of the gap). That passed our check. Against 9 measured levels in insulators, which are less surely assigned, HSE06 gave a value for 7, and was 0.54 eV off on average (8% of the insulator's calculated gap), mostly too low. That missed our marks, but beat predicting no change between like cases. Against 36 measured valence offsets at insulators, HSE06 was 0.73 eV off on average (36% of their size), mostly too low. That missed our marks, but beat predicting no change between like cases. HSE06's isotropic hyperfine couplings were a median of 22% from 9 measured ones. That missed our marks, but beat predicting no change between like cases. This stack's HSE06 barrier for holes from 4H-SiC into amorphous SiO₂, at its (0001) face, is 0.64 eV (23%) under the median of 4 laboratories' measurements, which span 1.1 eV. This stack's HSE06 barrier for electrons from the valence edge of 4H-SiC into amorphous SiO₂, at its (0001) face, is 0.72 eV (12%) under one laboratory's measurement. A 4×4 k-mesh moved r²SCAN's formation energies of seven defects by up to 0.03 eV (about 1%) in a stack on Si that is 12 Å wide, and a Si vacancy's by 0.18 eV (about 5%) in one of 11 Å. The search for forms had one round unless the method says two, and it can miss a lower one, above all in a glass. After one round, a harder search put some charge over 0.1 eV lower in r²SCAN in 18 of 70 random defects, by 0.55 eV on average (19% of those formation energies) and up to 1.3. After two, a third round did so in 8 of 50 others, by 0.47 eV on average (23% of those formation energies) and up to 1.0. A state with fewer than two unpaired electrons had our DFT code's light search for lower electronic states, and its standard one lowered none of 180 such states. In 139 defects, VASP's r²SCAN levels on the same structures differed by 0.02 eV on average (0.8% of the first layer's HSE06 gap). In 73 cases drawn at random, a wider search from another seed found a passivated form over 0.1 eV lower in r²SCAN for 21, by up to 3.44 eV (74% of its binding energy). In 69 cases, VASP's r²SCAN binding energy on the same structures differed by 0.03 eV on average (0.5%).", "notes": ["With the passivant: At a level outside the gap of 4H-SiC, one of the two charges would in time give its carrier to those bands. It stays at the defect here, since this thin cell's gap is wider or its own atoms hold it."], "conventions": "Edges, levels and orbitals count from each functional's own valence edge of 4H-SiC, where that layer comes nearest to the bare defect. A built-in field makes that edge vary with depth, which moves any energy that changes the charge. A binding energy is what it takes to remove the passivant, and a reaction energy is negative where passivation gives energy off. A solid element has its r²SCAN structure, with rVV10 for As, a dense k-mesh, and no spin unless it's Cr, Mn, Fe, Co or Ni. An energy at an edge or at mid-gap has the Fermi level there in 4H-SiC, and each defect in its lowest held charge. Atoms keep their numbers in the clean stack, added ones follow those, and z runs across the layers. Each near atom is at its periodic image nearest the defect, so a bond may cross the cell's edge. An IAO charge is an atom's charge in our DFT code's intrinsic atomic orbitals.", "band_edges_eV": {"HSE06": {"4H-SiC": {"valence": 0.0, "conduction": 3.13}, "amorphous SiO₂": {"valence": -2.17, "conduction": 5.3}}, "HISS": {"4H-SiC": {"valence": 0.0, "conduction": 3.67}, "amorphous SiO₂": {"valence": -2.55, "conduction": 5.99}}, "TASK": {"4H-SiC": {"valence": 0.0, "conduction": 2.96}, "amorphous SiO₂": {"valence": -2.02, "conduction": 6.48}}, "r²SCAN": {"4H-SiC": {"valence": 0.0, "conduction": 2.6}, "amorphous SiO₂": {"valence": -1.76, "conduction": 4.6}}, "G₀W₀ from HSE06, in the bulk crystal, on HSE06's scale, with no like correction to the defect's levels": {"known_error": "G₀W₀'s edges aren't shown to be better than the hybrids'. It has no vertex terms or vibrations, its gap of Si is 1.41 eV, or 26% over the 1.12 measured at room temperature, and a start from r²SCAN made seven crystals' gaps 6 to 15% narrower.", "4H-SiC": {"valence": -0.68, "conduction": 3.01}}}, "reaction_energy_at_mid-gap_eV": {"exchanging atoms with grey As and Si": {"HSE06": 0.33, "HISS": 0.34, "r²SCAN": 0.26}}, "effect on the gap of 4H-SiC": {"bare, it has a deep level in the gap; with the passivant, it has a deep level in the gap": ["HSE06", "HISS", "TASK", "r²SCAN"]}, "lowest_held_charges_as_the_Fermi_level_rises_through_that_gap": {"bare": {"HSE06": ["+1", "0", "−1"], "HISS": ["+1", "0", "−1"], "TASK": ["+1", "0"], "r²SCAN": ["+1", "0"]}, "passivated": {"HSE06": ["+1", "0"], "HISS": ["+1", "0"], "TASK": ["+1", "0"], "r²SCAN": ["+1", "0"]}}, "charge_transition_levels_eV": {"bare": {"+1/0": {"HSE06": 1.72, "HISS": 1.99, "TASK": 1.47, "r²SCAN": 1.26}, "0/−1": {"HSE06": 3.05, "HISS": 3.54, "TASK": 2.97, "r²SCAN": 2.67}}, "passivated": {"+2/+1": {"HSE06": -0.38, "HISS": -0.26, "TASK": -0.6}, "+1/0": {"HSE06": 0.4, "HISS": 0.69, "TASK": 0.04, "r²SCAN": 0.03}}}, "agreement_of_the_functionals": {"all_give_the_reaction_with_the_elements_one_sign": true}, "bare_at_mid-gap_in_HSE06": [{"charge": "+1", "net_spin_moment_mu_B": 0, "atoms": [{"atom": "Si171", "bonds_angstrom": {"C156": 1.813, "C155": 1.817, "C153": 1.822}, "bond_angles_degrees": [116.4, 117.7, 119.1], "iao_charge": 1.18, "iao_charge_in_the_clean_stack": 0.9}], "largest_move_of_a_host_atom_angstrom": {"within 5 Å": 0.38, "beyond": 0.14}, "localised_orbitals": [{"eV": 2.19, "spin": "both", "filling": 0.0, "share_on_the_near_atoms": 0.81, "largest_shares": {"Si171": 0.39}}], "included_correction_for_periodic_images_eV": 0.1}], "passivated_in_HSE06": [{"charge": "+2", "net_spin_moment_mu_B": 0, "atoms": [{"atom": "As283", "bonds_angstrom": {"C156": 1.861, "C155": 1.865, "C153": 1.866}, "bond_angles_degrees": [114.7, 116.3, 117.5], "iao_charge": 1.21}], "new_bonds_angstrom": {"C153–As283": 1.87, "C155–As283": 1.87, "C156–As283": 1.86}, "largest_move_of_a_host_atom_angstrom": {"within 5 Å": 0.39, "beyond": 0.16}, "localised_orbitals": [{"eV": 0.09, "spin": "both", "filling": 0.0, "share_on_the_near_atoms": 0.82, "largest_shares": {"As283": 0.38, "C153": 0.09, "C155": 0.08, "C156": 0.08}}], "included_correction_for_periodic_images_eV": 0.36}, {"charge": "+1", "net_spin_moment_mu_B": 1, "atoms": [{"atom": "As283", "bonds_angstrom": {"C156": 1.925, "C153": 1.934, "C155": 1.936}, "bond_angles_degrees": [109.0, 111.0, 111.6], "iao_charge": 0.93}], "new_bonds_angstrom": {"C153–As283": 1.93, "C155–As283": 1.94, "C156–As283": 1.93}, "largest_move_of_a_host_atom_angstrom": {"within 5 Å": 0.24, "beyond": 0.09}, "hirshfeld_spins": {"As283": 0.47, "C153": 0.08, "C155": 0.07, "C156": 0.07}, "hyperfine_couplings_MHz": [{"atom": "As283", "isotope": "As-75", "isotropic": 1043.7, "principal_values": [851.8, 853.6, 1425.9]}, {"atom": "C153", "isotope": "C-13", "isotropic": 15.4, "principal_values": [4.4, 5.0, 36.8]}, {"atom": "C155", "isotope": "C-13", "isotropic": 11.2, "principal_values": [1.1, 1.7, 30.8]}, {"atom": "Si138", "isotope": "Si-29", "isotropic": -21.7, "principal_values": [-30.7, -17.6, -16.9]}], "localised_orbitals": [{"eV": 0.84, "spin": "down", "filling": 0.0, "share_on_the_near_atoms": 0.86, "largest_shares": {"As283": 0.43, "C153": 0.09, "C155": 0.08, "C156": 0.08}}], "included_correction_for_periodic_images_eV": 0.09}, {"charge": "0", "net_spin_moment_mu_B": 0, "atoms": [{"atom": "As283", "bonds_angstrom": {"C156": 2.003, "C153": 2.003, "C155": 2.026}, "bond_angles_degrees": [101.3, 104.3, 104.3], "iao_charge": 0.58}], "new_bonds_angstrom": {"C153–As283": 2.0, "C155–As283": 2.03, "C156–As283": 2.0}, "largest_move_of_a_host_atom_angstrom": {"within 5 Å": 0.07, "beyond": 0.02}, "localised_orbitals": [{"eV": 0.05, "spin": "both", "filling": 1.0, "share_on_the_near_atoms": 0.78, "largest_shares": {"As283": 0.36, "C153": 0.1, "C155": 0.08, "C156": 0.08}}], "included_correction_for_periodic_images_eV": 0.0, "near_atoms_angstrom": {"As283": [0.0, 0.0, 0.0], "C156": [0.46, 1.74, -0.87], "C153": [-1.73, -0.54, -0.86], "C155": [1.38, -1.24, -0.82], "Si168": [0.83, -2.89, -0.13], "Si174": [2.14, 2.16, -0.13], "Si179": [-2.94, 0.75, -0.32], "O264": [0.98, -0.31, 2.87], "O226": [0.57, -2.6, 1.49], "O241": [1.91, 1.89, 1.49], "Si172": [-0.81, 2.98, -0.28], "Si173": [3.14, -0.78, -0.25], "Si140": [1.34, -1.23, -2.71], "Si138": [-1.67, -0.51, -2.76], "Si141": [0.47, 1.72, -2.74], "Si178": [-2.33, -2.29, -0.31], "O277": [-2.99, 0.88, 1.31]}}], "charges_tried_and_not_held_with_the_passivant": {"r²SCAN": {"+2": "a hole lay in the stack's own filled states, wholly or in part", "−2": "an electron lay in the stack's own empty states, wholly or in part"}}, "run_times": ["r²SCAN relaxation in our DFT code, 5 runs (281 to 282 atoms): 48 to 123 s each on 16 vCPUs (AMD EPYC).", "search of the defect's forms with the learned potential PET-MAD, 2 runs (281 atoms): 213 to 452 s each on 16 vCPUs (AMD EPYC, Intel Xeon).", "r²SCAN single point with a search for lower states in our DFT code, 3 runs (281 to 282 atoms): 100 to 117 s each on 16 vCPUs (AMD EPYC).", "r²SCAN rough single points on the proposed forms in our DFT code, 3 runs (281 atoms): 56 to 105 s each on 16 vCPUs (AMD EPYC, Intel Xeon).", "r²SCAN single point with a search for lower states in our DFT code (281 atoms): 14 s on one H200.", "HSE06 relaxation in our DFT code, 3 runs (281 to 282 atoms): 184 to 367 s each on 16 vCPUs (AMD EPYC).", "HSE06 single point with a search for lower states in our DFT code, 4 runs (281 to 282 atoms): 29 to 42 s each on one H200.", "HSE06 relaxation in our DFT code, 4 runs (281 atoms): 15 to 24 s each on one H100.", "HISS single point with a search for lower states in our DFT code, 5 runs (281 atoms): 46 to 61 s each on one H100.", "HISS single point with a search for lower states in our DFT code, 2 runs (281 to 282 atoms): 53 to 57 s each on one H200.", "TASK single point with a search for lower states in our DFT code, 3 runs (281 to 282 atoms): 84 to 191 s each on 16 vCPUs (AMD EPYC).", "TASK single point with a search for lower states in our DFT code (281 atoms): 15 s on one H200.", "r²SCAN relaxation in our DFT code, 9 runs (281 atoms): 10 to 20 s each on one H100.", "r²SCAN single point with a search for lower states in our DFT code, 2 runs (281 atoms): 11 to 17 s each on one H100.", "HSE06 single point with a search for lower states in our DFT code, 3 runs (281 atoms): 32 to 35 s each on one H100.", "TASK single point with a search for lower states in our DFT code, 3 runs (281 atoms): 14 to 19 s each on one H100."]}